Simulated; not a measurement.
{"formula": "CsTmZnTe3", "space_group": "Cmcm", "property": "relaxed structure and ground state", "method": {"name": "r²SCAN+rVV10", "program": "our DFT code", "spin_orbit_shift_from": {"band gap": "r²SCAN+SOC in VASP"}, "in_general": "The crystal is relaxed with density functional theory in our DFT code, a plane-wave PAW code, using r²SCAN+rVV10, with spin. That is r²SCAN, a meta-GGA functional, with the nonlocal rVV10 term for dispersion forces. DFT starts from a learned potential's guess (PET-MAD or PET-OMat) where that lies near the starting structure, and from the starting structure too where the guess goes far. A few collinear magnetic orders are tried wherever a moment survives, and the relaxation keeps the starting symmetry unless such an order lowers it. All this is at 0 K, for perfectly ordered crystals, without zero-point energy, spin–orbit coupling or a Hubbard U.", "caveats": ["Tm's empty 4f level may really lie below the conduction band, and narrow the gap.", "The edges weren't searched for, so the gap with spin–orbit coupling may be narrower.", "Holding 4f in the core leaves false steps in formation energy. Beyond La's own error against measurement, our sesquioxides in plain r²SCAN are bound too weakly by 0.4 eV for each Pr, 0.25 for Nd and 0.1 for Sm, and too strongly by up to 0.1 for Tb to Er and 0.2 for Tm.", "The steps are smaller in alloys. The energy above competing phases mostly cancels these steps. A frozen 4f shell overstates the lanthanides' contraction. In our r²SCAN tests against measured cells, insulators' volumes were typically 2% too large with Pr or Nd and 1 to 2% too small with Dy to Tm, against 0.5% too large with Y, La or Lu.", "Our PAW files hold the 4f electrons of Tm in the core, as those of a trivalent ion, so its 4f moments and levels are left out unless a method treats that shell by name."]}, "notes": ["Tm is calculated as trivalent, with its 4f electrons held in the core, so their moment and levels are left out. Its PAW file is pslibrary's, regenerated by Quantum ESPRESSO 7.5's atomic code with an added f projector that was set by agreement with VASP.", "Holding 4f in the core leaves false steps in formation energy. Beyond La's own error against measurement, our sesquioxides in plain r²SCAN are bound too weakly by 0.4 eV for each Pr, 0.25 for Nd and 0.1 for Sm, and too strongly by up to 0.1 for Tb to Er and 0.2 for Tm. Gd's and Lu's, with 4f in the valence, are 0.15 and 0.2 too weak on that scale. The steps are smaller in alloys. The energy above competing phases mostly cancels these steps. A frozen 4f shell overstates the lanthanides' contraction. In our r²SCAN tests against measured cells, insulators' volumes were typically 2% too large with Pr or Nd and 1 to 2% too small with Dy to Tm, against 0.5% too large with Y, La or Lu. Tm's empty 4f level may really lie below the conduction band, and narrow the gap."], "values": {"volume_Å3_per_atom": 34.89, "density_g_per_cm3": 5.95, "band_gap_eV": 1.72, "least_direct_gap_eV": 1.72, "band_gap_with_spin_orbit_eV": 1.48, "magnetic_order_without_4f_moments": "none"}, "structure": {"cell": {"a": 4.346, "b": 16.742, "c": 11.509}, "sites": [["Cs", "4c", 0, 0.2549, 0.25], ["Tm", "4a", 0, 0, 0], ["Zn", "4c", 0, 0.5401, 0.25], ["Te", "4c", 0, 0.9419, 0.25], ["Te", "8f", 0, 0.3784, 0.5547]], "relaxed_in": "r²SCAN+rVV10", "starting_structure": "a measured one from the Crystallography Open Database", "before_relaxation": {"space_group": "Cmcm", "cell": {"a": 4.347, "b": 16.712, "c": 11.516}, "sites": [["Cs", "4c", 0, 0.2551, 0.25], ["Tm", "4a", 0, 0, 0], ["Zn", "4c", 0, 0.5396, 0.25], ["Te", "4c", 0, 0.9411, 0.25], ["Te", "8f", 0, 0.3784, 0.5545]]}}, "measured": ["Measured at 153 K: a = 4.347 Å, b = 16.712 Å and c = 11.516 Å (Yao et al., Inorganic Chemistry, 2004; COD 4312037). The relaxed volume is 0.1% larger. In the measured cell, the relaxed fractional coordinates put every atom within 0.02 Å of its measured place."], "notes_on_the_results": {"notes": ["Relaxed CsTmZnTe₃: space group Cmcm, 12 atoms in the primitive cell, 34.89 Å³ per atom, 5.95 g/cm³", "Neighbours: Cs has 8 Te (2 at 3.81, 4 at 3.84 and 2 at 4.07 Å). Tm has 6 Te at 3.04 Å [TmTe₆ octahedron]. Zn has 4 Te (2 at 2.63 and 2 at 2.72 Å) [ZnTe₄ tetrahedron, angles 106 to 117°]. Te1 has 2 Zn at 2.72 Å (106° apart), 2 Tm at 3.04 Å and 2 Cs at 3.81 Å. Te2 has 1 Zn at 2.63 Å, 2 Tm at 3.04 Å and 3 Cs (2 at 3.84 and 1 at 4.07 Å). The shortest Tm–Zn distance is 3.67 Å.", "Formation energy: −1.293 eV per atom, from bcc Cs (space group Im-3m), hcp Tm (space group P6_3/mmc; taken without spin, though weak 5d moments would lower it by about 25 meV per atom), hcp Zn (space group P6_3/mmc) and trigonal Te (space group P3_121).", "Magnetism: no moments survive from a start with parallel spins. Tm's 4f moment is left out, since its 4f electrons are held in the core.", "Band gap (r²SCAN+rVV10): 1.72 eV, direct, at Γ.", "Band gap in VASP's r²SCAN, with spin–orbit coupling: 1.50 eV, against 1.74 eV without it. The edges weren't searched for, so the gap with it may be narrower. The same change would take the gap in our DFT code's r²SCAN+rVV10 to 1.48 eV, and leave it direct, or nearly so.", "In VASP's r²SCAN the coupling raises the formation energy by 0.013 eV per atom, which would take the value in our DFT code's r²SCAN+rVV10 to −1.280."]}, "run_times": {"this_calculation": ["Our DFT code, r²SCAN+rVV10 single point, 2 runs (12 atoms): 17 s (24 k-points, spin-polarised) and 24 s (120 k-points) on 4 vCPUs (Intel Xeon).", "Our DFT code, r²SCAN+rVV10 relaxation (12 atoms, 24 k-points, 7 steps): 30 s on 4 vCPUs (Intel Xeon).", "Our DFT code, r²SCAN+rVV10 single point with band energies (12 atoms, 24 k-points, bands at 49 k-points): 25 s on 16 vCPUs (Intel Xeon).", "Our DFT code, r²SCAN+rVV10 single point with band energies (12 atoms, 24 k-points, bands at 8 k-points): 15 s on 4 vCPUs (Intel Xeon)."]}}